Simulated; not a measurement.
{"formula": "C2H18N8O8P2", "space_group": "P-1", "property": "Seebeck coefficient against doping and temperature", "of": {"carriers": "holes"}, "method": {"name": "Boltzmann equation at a constant relaxation time, on HSE06's bands with spin–orbit coupling, as our own script fitted them to its levels and r²SCAN's", "program": "The DFT code and BoltzTraP2 26.3.1", "known_error": "In our only tests with gaps over 1 eV in r²SCAN, on three oxides and TiCoSb, whose gaps reach 2.2 eV, it fell short of all 14 measured coefficients, typically by a third."}, "notes": ["BoltzTraP2 interpolated the bands from 217 k-points that symmetry leaves distinct, and misses further points near the edges by about 2 meV.", "Each mass is that of one parabolic band with as many holes and the same conductivity or Seebeck coefficient.", "While one sign of carrier conducts, the coefficient depends on how the relaxation time changes with energy, and not on its length. The second set of values has scattering in proportion to the density of states, which in doped crystals missed measurements by more, nearly always falling short, and sometimes had the wrong sign.", "The highest power factor is sought among the dopings of 10¹⁷ to 10²¹ per cm³ that give the coefficient the carriers' own sign, and leave the Fermi level within 0.5 eV of the gap.", "Doping only moves the Fermi level in the static crystal's bands, which is crude at 10²¹ per cm³. Phonon drag and polarons are left out, and whether the crystal can be so doped or so heated isn't calculated.", "The remaining notes are on the crystal's structure and ground state.", "The gap in r²SCAN+rVV10 is typically 20 to 30% too narrow, by our tests."], "caution": "Some of these results are doubtful; see the notes after them.", "structure": {"cell": {"a": 6.736, "b": 6.649, "c": 7.363, "alpha": 84.74, "beta": 80.24, "gamma": 81.77}, "sites": [["C", "2i", 0.0567, 0.2425, 0.4457], ["H", "1a", 0, 0, 0], ["H", "1d", 0.5, 0, 0], ["H", "2i", 0.0752, 0.2329, 0.7211], ["H", "2i", 0.0888, 0.2382, 0.1655], ["H", "2i", 0.22, 0.7055, 0.6319], ["H", "2i", 0.221, 0.7159, 0.3945], ["H", "2i", 0.3142, 0.2156, 0.26], ["H", "2i", 0.4119, 0.3314, 0.6163], ["H", "2i", 0.4132, 0.086, 0.6369], ["H", "2i", 0.444, 0.488, 0.8447], ["P", "2i", 0.2874, 0.7487, 0.9995], ["O", "2i", 0.0572, 0.8239, 0.0336], ["O", "2i", 0.3086, 0.5829, 0.8544], ["O", "2i", 0.3624, 0.6537, 0.1741], ["O", "2i", 0.4071, 0.9213, 0.9067], ["N", "2i", 0.1536, 0.2425, 0.5897], ["N", "2i", 0.1608, 0.2318, 0.2765], ["N", "2i", 0.1454, 0.7494, 0.5231], ["N", "2i", 0.3668, 0.2147, 0.5606]], "relaxed_in": "r²SCAN+rVV10", "starting_structure": "a calculated one from the Materials Project"}, "values": {"net_doping_per_cm3": [1e+18, 1e+19, 1e+20, 1e+21], "seebeck_coefficient_microvolt_per_K": {"300 K": [662, 464, 266, 82], "600 K": [721, 522, 324, 127], "900 K": [746, 548, 349, 147]}, "seebeck_coefficient_with_scattering_by_density_of_states_microvolt_per_K": {"300 K": [640, 442, 246, 66], "600 K": [709, 510, 313, 125], "900 K": [742, 543, 345, 148]}, "seebeck_coefficient_by_axis_microvolt_per_K": {"best conducting": {"300 K": [669, 471, 274, 94], "600 K": [734, 536, 337, 142], "900 K": [758, 560, 361, 158]}, "second": {"300 K": [652, 453, 255, 56], "600 K": [691, 492, 293, 83], "900 K": [710, 511, 312, 103]}, "third": {"300 K": [611, 412, 217, 53], "600 K": [688, 490, 294, 117], "900 K": [766, 568, 373, 206]}}, "conductivity_over_relaxation_time_1e18_per_ohm_m_s": {"300 K": [0.0087, 0.087, 0.86, 7.6], "600 K": [0.0075, 0.075, 0.74, 6.7], "900 K": [0.0065, 0.065, 0.64, 5.8]}, "conductivity_over_relaxation_time_by_axis_1e18_per_ohm_m_s": {"best conducting": {"300 K": [0.017, 0.17, 1.7, 16], "600 K": [0.016, 0.16, 1.6, 15], "900 K": [0.014, 0.14, 1.4, 14]}, "second": {"300 K": [0.009, 0.09, 0.88, 6.8], "600 K": [0.0066, 0.066, 0.64, 4.9], "900 K": [0.0048, 0.048, 0.47, 3.6]}, "third": {"300 K": [0.00032, 0.0031, 0.028, 0.16], "600 K": [0.00019, 0.0019, 0.018, 0.13], "900 K": [0.00016, 0.0016, 0.015, 0.13]}}, "fermi_level_below_the_valence_band_top_eV": {"300 K": [-0.14, -0.08, -0.02, 0.08], "600 K": [-0.33, -0.21, -0.09, 0.06], "900 K": [-0.54, -0.36, -0.17, 0.03]}, "conductivity_mass_in_electron_masses": {"300 K": [3.2, 3.2, 3.3, 3.7], "600 K": [3.8, 3.8, 3.8, 4.2], "900 K": [4.4, 4.4, 4.4, 4.9]}, "seebeck_mass_in_electron_masses": {"300 K": [3.7, 3.7, 3.6, 2.9], "600 K": [2.9, 2.9, 2.9, 2.4], "900 K": [2.4, 2.4, 2.3, 2.0]}, "highest_power_factor_over_relaxation_time_1e10_W_per_m_K2_s": {"300 K": 7.6, "600 K": 12, "900 K": 13}, "doping_at_that_power_factor_per_cm3": {"300 K": 3e+20, "600 K": 5e+20, "900 K": 6e+20}, "seebeck_coefficient_at_that_power_factor_microvolt_per_K": {"300 K": 173, "600 K": 183, "900 K": 191}, "gap_of_these_bands_eV": 6.73}, "ground_state": {"method": "r²SCAN+rVV10", "program": "dft", "energy_above_hull_meV_per_atom": 96, "magnetic_order": "none"}, "notes_on_the_results": {"notes": ["The bands are r²SCAN's, corrected by a fit to HSE06's own levels at 37 k-points. Near the edges the fit misses a point that is left out of it by about 2 meV, on average.", "The bands have a gap of 6.73 eV, against a gap of 5.68 eV in r²SCAN with spin–orbit coupling.", "Within 0.3 eV of their top, the valence bands have maxima at the zone-boundary point k = (0.5, 0, 0) (one valley). Here k is in the reciprocal axes of the conventional cell. Valleys with a barrier of under 15 meV between them count as one.", "The values without an axis are for grains of all orientations side by side. In so low a symmetry the axes are the conductivity's principal ones, which are found anew at each doping and temperature. It can conduct under 5% as well along the third as it does at best, so the coefficient there is of little use."]}, "run_times": {"this_property": ["r²SCAN single point, 2 runs (38 atoms): 7 s (36 k-points) and 15 s (140 k-points) on 16 vCPUs (AMD EPYC).", "r²SCAN single point with band energies, 2 runs (38 atoms, 36 k-points): 8 s (bands at 37 k-points) and 17 s (bands at 125 k-points) on 16 vCPUs (AMD EPYC).", "r²SCAN+SOC single point with band energies, 5 runs (38 atoms, 36 k-points): from 24 s (bands at 7 k-points) to 74 s (bands at 71 k-points) on 16 vCPUs, summing to 3.8 min.", "Gaussian-process model of a hybrid's correction to the bands, 3 runs: 2 s each on 4 vCPUs (AMD EPYC), summing to 6 s.", "HSE06+SOC single point with band energies, 2 runs (38 atoms, 12 k-points, light settings): 2.4 min (bands at 18 k-points) and 2.5 min (bands at 12 k-points) on 16 vCPUs (Intel Xeon).", "BoltzTraP2, band interpolation and Boltzmann transport (38 atoms, 12 bands, 217 irreducible k-points): 5 s on 4 vCPUs (AMD EPYC).", "BoltzTraP2, band interpolation and search for valleys (38 atoms, 12 bands, 217 irreducible k-points): 3 s on 4 vCPUs (AMD EPYC).", "Together these used 2.5 vCPU-hours."]}}